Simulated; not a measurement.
{"formula": "CoSnF6·6H2O", "space_group": "P-1", "property": "electric field gradients and quadrupole couplings", "method": {"name": "r²SCAN+U+rVV10 (U = 2.3 eV on Co)", "program": "dft", "known_error": "In our tests on 74 crystals, none a known magnet or with a U, 83 quadrupole couplings lay typically 10% from the measured ones, but small ones can be far off, and in four salts with nearly degenerate d orbitals Fe's Mössbauer splittings were mostly 1.6 to 3 times too large."}, "notes": ["The gradients are for atoms at rest. Vzz is the tensor's principal value of largest size. A coupling is the size of eQVzz/h, for the isotope's tabulated quadrupole moment Q (Stone, IAEA, INDC(NDS)-0833, 2021). A site's number counts its element's sites in the structure's order.", "Spin–orbit coupling is left out, which can move the gradients at and beside Sn. In our tests it moved some heavy elements' by next to nothing, and Bi's in Bi₂Se₃ by over half.", "The gradients are those of the magnetic state, whose order, uneven filling of the orbitals or slight distortion can give a site a gradient or an asymmetry that the structure's symmetry forbids. Where it makes a site's atoms differ, the largest is given. An NQR line leaves out the hyperfine field of that order, which would split it.", "Our tests had no ²H. Where water or a CH₃, NH₃ or NH₄ group turns, a measured coupling is an average, and can be far smaller.", "The remaining notes are on the crystal's structure and ground state.", "In our tests on oxides, the gap in r²SCAN with a U missed measured ones by 0.5 eV on average, and was about as often too wide as too narrow.", "r²SCAN+U+rVV10 can choose the wrong magnetic order, or give one to a crystal that really has none.", "With a U, an order of the d orbitals can distort a crystal far more than it really does."], "caution": "The crystal's structure or ground state is in some doubt; see the notes after the results.", "structure": {"cell": {"a": 6.407, "b": 6.476, "c": 6.582, "alpha": 96.93, "beta": 95.45, "gamma": 95.29}, "sites": [["Co", "1a", 0, 0, 0], ["Sn", "1h", 0.5, 0.5, 0.5], ["O", "2i", 0.0537, 0.8994, 0.6993], ["O", "2i", 0.1138, 0.2974, 0.9481], ["O", "2i", 0.3036, 0.9356, 0.1], ["H", "2i", 0.0534, 0.1775, 0.4037], ["H", "2i", 0.1682, 0.3147, 0.8175], ["H", "2i", 0.1854, 0.8383, 0.6835], ["H", "2i", 0.189, 0.4029, 0.0538], ["H", "2i", 0.3134, 0.8139, 0.1723], ["H", "2i", 0.4081, 0.0461, 0.1699], ["F", "2i", 0.2498, 0.3373, 0.5757], ["F", "2i", 0.3275, 0.573, 0.2597], ["F", "2i", 0.4303, 0.7521, 0.6684]], "relaxed_in": "r²SCAN+U+rVV10 (U = 2.3 eV on Co)", "starting_structure": "a calculated one from the Materials Project"}, "values": {"sites": {"Co": {"Vzz_1e21_V_per_m2": 10.6, "asymmetry": 0.21, "Vzz_axis": "at 52° to its shortest bond (to O)", "isotope": "59Co", "quadrupole_coupling_size_MHz": 108, "highest_NQR_line_MHz": 23.0}, "Sn": {"Vzz_1e21_V_per_m2": 0.23, "asymmetry": 0.54}, "O1": {"Vzz_1e21_V_per_m2": -14.4, "asymmetry": 0.68, "isotope": "17O", "quadrupole_coupling_size_MHz": 8.91, "highest_NQR_line_MHz": 2.49}, "O2": {"Vzz_1e21_V_per_m2": -14.7, "asymmetry": 0.66, "isotope": "17O", "quadrupole_coupling_size_MHz": 9.11, "highest_NQR_line_MHz": 2.55}, "O3": {"Vzz_1e21_V_per_m2": -14.3, "asymmetry": 0.69, "isotope": "17O", "quadrupole_coupling_size_MHz": 8.88, "highest_NQR_line_MHz": 2.47}, "H1": {"Vzz_1e21_V_per_m2": 3.75, "asymmetry": 0.13, "isotope": "2H", "quadrupole_coupling_size_MHz": 0.259, "highest_NQR_line_MHz": 0.203}, "H2": {"Vzz_1e21_V_per_m2": 3.72, "asymmetry": 0.13, "isotope": "2H", "quadrupole_coupling_size_MHz": 0.257, "highest_NQR_line_MHz": 0.201}, "H3": {"Vzz_1e21_V_per_m2": 3.68, "asymmetry": 0.13, "isotope": "2H", "quadrupole_coupling_size_MHz": 0.254, "highest_NQR_line_MHz": 0.199}, "H4": {"Vzz_1e21_V_per_m2": 3.75, "asymmetry": 0.13, "isotope": "2H", "quadrupole_coupling_size_MHz": 0.259, "highest_NQR_line_MHz": 0.203}, "H5": {"Vzz_1e21_V_per_m2": 3.72, "asymmetry": 0.13, "isotope": "2H", "quadrupole_coupling_size_MHz": 0.257, "highest_NQR_line_MHz": 0.201}, "H6": {"Vzz_1e21_V_per_m2": 3.77, "asymmetry": 0.13, "isotope": "2H", "quadrupole_coupling_size_MHz": 0.261, "highest_NQR_line_MHz": 0.204}, "F1": {"Vzz_1e21_V_per_m2": 11.0, "asymmetry": 0.31}, "F2": {"Vzz_1e21_V_per_m2": 10.9, "asymmetry": 0.3}, "F3": {"Vzz_1e21_V_per_m2": 11.0, "asymmetry": 0.3}}}, "ground_state": {"method": "r²SCAN+U+rVV10", "program": "dft", "energy_above_hull_meV_per_atom": 0, "magnetic_order": "ferromagnetic", "kind_of_order_is_decided_in_this_method": false}, "notes_on_the_results": {"notes": ["By Löwdin's projections, Co's d orbitals hold 7.20 electrons, and dxy + dx²−y² − (dxz + dyz)/2 − dz² is +0.40, with z along the axis of Vzz. These counts move charge from anions to cations, so they compare only between sites with like neighbours, and to about 0.03 electron. A positive imbalance makes Vzz more positive, but uneven p orbitals, which aren't counted, often outweigh it.", "The remaining notes are on the crystal's structure and ground state.", "The crystal's relaxation began in space group R-3 with 26 atoms in the primitive cell, and didn't keep that symmetry.", "The magnetic order is undecided, since the lowest states are too close to rank with confidence.", "The electrons with a U may settle in several states, and this is the lowest that a search found in this cell."]}, "run_times": {"this_property": ["r²SCAN+U+rVV10 single point with electric field gradients (26 atoms, 168 k-points, spin-polarised): 1.8 min on 16 vCPUs (AMD EPYC).", "r²SCAN+U+rVV10 single point (26 atoms, 168 k-points, spin-polarised): 70 s on 16 vCPUs (AMD EPYC).", "Together these used 47 vCPU-minutes."]}}